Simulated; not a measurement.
{"material": "amorphous Hf₅₀Lu₃₀La₁₂Si₈ oxide", "nominal_atomic_percent": {"Hf": 17.92, "La": 4.3, "Lu": 10.75, "O": 64.16, "Si": 2.87}, "how_its_cells_were_made": "The learned potential PET-MAD-S 1.6 cooled 6 melts of about 100 atoms (starting temperature 4400 to 4500 K) at 96 to 99 K/ps, with its pressure corrected to DFT's, to 45% of their starting temperature, and then to 300 K in a few ps. VASP, in r²SCAN+rVV10 without spin, then relaxed each glass's atoms and volume at 0 K. Springs kept the hot anions from pairing. So fast a quench leaves more disorder than a real glass has, and the composition may really crystallise or unmix.", "cell": "Number 1 of 6. One cell's values scatter about the glass's.", "atoms_in_the_cell": {"Hf": 18, "La": 4, "Lu": 10, "O": 63, "Si": 3}, "structure": {"method": "A learned potential's quench, last relaxed in r²SCAN+rVV10 by our DFT code.", "cubic_cell_side_angstrom": 10.819, "positions_angstrom": {"Hf": [[3.56, 9.97, 3.37], [5.2, 4.54, 7.52], [4.99, 7.63, 5.19], [7.0, 4.62, 10.38], [8.88, 1.92, 4.46], [9.79, 5.99, 4.58], [6.03, 2.17, 1.85], [0.74, 5.39, 1.86], [9.02, 7.47, 1.68], [1.63, 0.82, 5.43], [6.63, 9.72, 2.09], [1.3, 7.89, 4.28], [0.8, 0.79, 9.44], [3.84, 10.06, 8.11], [9.19, 0.52, 7.32], [10.58, 5.73, 9.44], [8.9, 4.1, 7.08], [3.62, 0.33, 0.5]], "La": [[3.36, 4.04, 4.56], [6.95, 5.05, 3.02], [3.46, 4.02, 10.55], [1.56, 8.22, 0.02]], "Lu": [[10.74, 10.16, 2.22], [8.59, 9.34, 9.75], [5.46, 7.9, 10.22], [2.93, 6.91, 7.66], [6.24, 1.31, 9.43], [9.21, 2.1, 1.2], [5.54, 1.31, 5.53], [7.56, 6.95, 7.76], [8.06, 8.99, 4.86], [10.56, 8.18, 7.24]], "O": [[2.18, 0.04, 7.19], [3.69, 0.45, 4.88], [7.49, 0.51, 4.77], [6.81, 7.56, 5.87], [5.23, 0.59, 7.57], [0.97, 5.8, 4.11], [5.72, 3.4, 9.07], [2.27, 1.87, 0.91], [7.29, 0.6, 1.31], [7.72, 5.93, 0.91], [6.08, 6.01, 9.08], [8.15, 0.51, 9.01], [9.31, 3.98, 5.02], [1.57, 7.66, 6.24], [7.11, 4.86, 6.83], [8.16, 6.99, 3.66], [8.19, 2.21, 6.63], [10.39, 0.87, 5.58], [0.09, 7.95, 2.6], [10.03, 9.02, 0.51], [8.75, 4.7, 9.12], [9.67, 5.45, 2.59], [3.54, 8.23, 9.23], [4.22, 8.63, 6.74], [8.76, 9.46, 6.84], [2.32, 10.02, 1.7], [5.78, 9.23, 3.96], [4.98, 10.33, 10.03], [1.24, 4.9, 10.66], [0.31, 4.44, 7.82], [4.79, 1.94, 0.2], [1.74, 2.79, 6.25], [2.4, 6.87, 1.96], [1.43, 10.01, 4.12], [1.86, 2.02, 3.63], [6.81, 8.61, 8.8], [2.39, 10.48, 9.81], [4.4, 6.22, 0.5], [10.6, 2.0, 8.02], [5.23, 2.76, 3.63], [4.62, 8.47, 1.66], [4.8, 6.24, 3.25], [3.44, 4.99, 8.42], [1.06, 7.12, 8.79], [1.99, 2.5, 8.98], [0.18, 3.3, 1.86], [10.48, 6.55, 0.48], [9.84, 1.06, 2.98], [2.51, 4.11, 2.23], [4.86, 0.28, 2.2], [10.15, 8.03, 5.06], [8.52, 9.37, 2.76], [9.34, 7.44, 8.95], [4.72, 3.14, 6.23], [7.84, 2.83, 2.86], [5.79, 4.1, 1.21], [10.62, 0.79, 0.29], [3.3, 8.17, 4.11], [7.6, 2.74, 10.81], [9.44, 6.11, 6.65], [7.29, 8.51, 0.66], [10.57, 10.14, 8.53], [4.3, 5.9, 6.04]], "Si": [[1.66, 2.68, 2.17], [1.1, 3.03, 7.73], [4.06, 6.91, 1.93]]}}, "density": {"method": "The volume that VASP's r²SCAN+rVV10 gave after the learned potential's quench.", "known_error": "It was 4% from the measured density (root mean square) in 45 oxide glasses and dense films.", "g_per_cm3": 8.67}, "thermal_conductivity": {"method": "Calculated by the harmonic theory of Allen and Feldman, in r²SCAN+rVV10 without spin, by our plane-wave PAW DFT code. That relaxed the cell's atoms again at its volume, to 0.003 eV/Å, and found its force constants by perturbation theory, at 500 eV and Γ. They were interpolated to 4×4×4 wavevectors, with the long-ranged forces of the Born charges. A mode's diffusivity sums its couplings to the others by the heat flux, and we gave that sum's delta function a Gaussian's standard deviation of 1.1 meV, which is four spacings of the lower half of the modes. The modes have Bose–Einstein statistics, and the structure is frozen at every temperature. Anharmonicity, the long free paths of sound waves, any electrons' heat and a film's interfaces are left out.", "known_error": "It usually reads low, and it failed its check on films. For about 55 bulk oxide glasses at room temperature, it gave a median 0.8 of the measured value, and 0.65 to 1.1 for eight in ten. About a quarter of those were measured as diffusivities, which we multiplied by our own heat capacities. For 19 oxide and nitride films the median was 0.8 too, but that range was 0.5 to 1.6, and it predicted the changes between one laboratory's films no better than assuming none. In–Zn and In–Ga–Zn oxides read 0.45 to 0.75, and no oxide of Hf or Zr could be checked. Other temperatures are nearly unchecked, and the cold values can be much lower still, as Si₃N₄'s was at 100 K.", "at_300_k_w_per_m_k": 0.76, "along_x_y_and_z_at_300_k_w_per_m_k": [0.704, 0.747, 0.83], "by_temperature_w_per_m_k": {"100 K": 0.393, "150 K": 0.531, "200 K": 0.634, "250 K": 0.708, "300 K": 0.76, "400 K": 0.825, "500 K": 0.86, "600 K": 0.882}}, "dielectric_response": {"method": "Perturbation theory in r²SCAN+rVV10 by our DFT code, on a shifted 2×2×2 mesh, with the ions' part from the harmonic modes at Γ. One soft mode can dominate that part in a cell.", "known_error": "These weren't themselves checked against measurements. In 356 oxide cells both constants were a median 2% above those of a method in VASP, whose static constant erred by about 25% against measured oxides. That one was 1.6 to 1.8 times too high for five of nine films with much La or Zr, and only 0.4 to 0.6 of the four highest measured constants, those of Nb₂O₅, SrTa₂O₆, LaLuO₃ and a bismuth borate.", "electronic_dielectric_constant": 4.1, "static_dielectric_constant": 17.6, "mean_born_charges_e": {"Hf": 4.84, "La": 4.24, "Lu": 3.71, "O": -2.4, "Si": 3.4}}, "run_times": ["r²SCAN+rVV10 relaxation, perturbation theory with a field and Allen–Feldman sums in our DFT code (98 atoms): 863 s on 16 vCPUs (AMD EPYC)."]}